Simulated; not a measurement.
{"formula": "Sr2TeF2", "space_group": "I4/mmm", "property": "point defect", "of": {"defect": "interstitial H"}, "method": {"name": "HSE06 supercell at one k-point, with the atoms held where r²SCAN left them after a search in PBEsol, and corrected for its size", "program": "VASP 6.6.1, with our DFT code for the band gap and the permittivities, and pydefect 0.10.1 for the correction", "known_error": "Hydrogen's levels were 0.09 eV from measured ones on average in eight semiconductors, though in wide gaps it came out deep where a shallow state is also seen; it binds localised holes less deeply than our study in r²SCAN, by up to 2 eV in the widest gaps."}, "notes": ["Charges from +1 to −1 were calculated, in a supercell of 60 atoms whose images lie 11.8 Å apart. There, at one mean-value k-point, away from Γ, VASP relaxed eleven defect structures with PBEsol, and then, with r²SCAN, the best at each charge that the defect held. A relaxation stops, often at its first step in the second functional, once it is predicted to gain under 4 meV more in the first or 8 meV in the second, and that gain is counted. One that runs out of steps may have up to 50 meV left. The size correction (after Kumagai and Oba) uses a static permittivity of 10.7 to 11.8 by axis.", "Only its likeliest places were calculated, so a lower one may have been missed. Only the nearest neighbours are listed, so longer bonds may be left out.", "The remaining notes are on the crystal's structure and ground state.", "The gap in r²SCAN is typically 20 to 30% too narrow, by our tests."], "caution": "Some of these results are doubtful; see the notes after them.", "structure": {"cell": {"a": 4.161, "c": 13.18}, "sites": [["Sr", "4e", 0, 0, 0.3534], ["Te", "2a", 0, 0, 0], ["F", "4d", 0, 0.5, 0.25]], "relaxed_in": "r²SCAN", "starting_structure": "a calculated one, made by putting other elements into a structure from the Materials Project or the Crystallography Open Database and relaxing it with the learned potential PET-OMat"}, "values": {"host_band_gap_eV": 3.12, "stable_charges": [1, -1], "transition_levels": [{"charges": "+1/-1", "above_valence_band_eV": 1.41, "below_conduction_band_eV": 1.71}]}, "ground_state": {"method": "r²SCAN", "program": "our DFT code", "energy_above_hull_meV_per_atom": 16, "magnetic_order": "none"}, "notes_on_the_results": {"notes": ["VASP then ran HSE06 on four of the defect's structures and on the perfect cell, with the atoms held. Those are the states that were stable in r²SCAN or might become so, and the hybrid hasn't tested any other charge. The valence-band top is the perfect cell's highest level, moved by r²SCAN's step from its k-point to the true top, and the gap of 3.1 eV is HSE06's by our DFT code. These values leave out spin–orbit coupling, which narrows the ground state's gap by 0.04 eV.", "As the Fermi level rises through the gap, the defect's charge goes from +1 to −1. (+1/−1) lies 1.41 eV above the valence-band top and 1.71 eV below the conduction-band bottom. It takes more than one electron at once (negative U), and there the charge 0 lies 0.21 eV higher.", "Counting from the valence-band top, the study from r²SCAN's energies, in the same gap, has (+1/0) unsettled at 1.26 eV; (0/−1) at 1.58 eV. That study's energy at a charge of 0 isn't plain r²SCAN's, whose self-interaction tends to spread a carrier. The trapped hole's energy is taken from its orbital, as calculated in the same structure without that carrier.", "At a charge of +1, it has 1 Te at 1.85 Å. At a charge of −1, it has 2 Sr at 2.03 Å.", "With self-interaction taken out, the study in r²SCAN traps a hole 1.58 eV from the valence-band top, at a charge of 0. Methods can differ by half an eV or more on such a carrier, even on one structure.", "HSE06 often makes so wide a gap too narrow, by a few tenths of an eV or, in the widest, by over 2 eV, so levels may lie further from one edge or both than is given, and one just inside the true gap may be missed."]}, "run_times": {"this_property": ["Our DFT code, r²SCAN single point (5 atoms, 72 k-points): 5 s on 4 vCPUs (Intel Xeon).", "Our DFT code, HSE06 single point (5 atoms, 72 k-points): 7 s on 16 vCPUs (AMD EPYC).", "Our DFT code, r²SCAN single point with band energies (5 atoms, 147 k-points, bands at 4 k-points): 6 s on 4 vCPUs (Intel Xeon).", "Our DFT code, r²SCAN DFPT Γ-point phonons, permittivity and Born charges with their ground state (5 atoms, 72 k-points, 243-point k-mesh for the density and further k-points of its own for the field's response): 68 s on 4 vCPUs (Intel Xeon).", "pydefect, finite-size charge corrections, 18 runs: 2 to 3 s each on 4 vCPUs, summing to 44 s.", "Its runs, timed or not, include those on the perfect crystal, and the semilocal search for the defect's structures."]}}